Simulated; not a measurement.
{"formula": "SrAuAl2", "space_group": "Cmcm", "property": "surface energy and work function", "of": {"face": "(1 0 0)", "termination": "SrAuAl2, with SrAuAl2 at 2.14 Å beneath it as cut"}, "method": {"name": "r²SCAN on a slab", "program": "dft", "known_error": "In our r²SCAN tests, work functions were 0.2 eV too low on average and up to 0.7 (37 faces of 16 crystals), and five elements' mean surface energies within 21% of measurement; compounds' are untested."}, "notes": ["The surface stress is rough: in our test on one face of a metal, it went from 0.8 to 1.9 N/m with the mesh and the thickness.", "The cut breaks 18.6 Sr–Al (3.42 to 3.65 Å), 9.3 Au–Al (2.63 Å), 4.7 Al–Al (2.97 Å) and 4.7 Sr–Au (3.39 Å) bonds per nm², for the two new faces together.", "The slab is bare and stoichiometric. A learned potential (PET-OMat) chose its cut and starting positions, from which r²SCAN relaxed it. A reconstruction may have been missed, and no other thickness was tried.", "The values leave out spin–orbit coupling."], "structure": {"cell": {"a": 4.286, "b": 11.657, "c": 7.36}, "sites": [["Sr", "4c", 0, 0.0523, 0.25], ["Au", "4c", 0, 0.7776, 0.25], ["Al", "8f", 0, 0.3294, 0.0605]], "relaxed_in": "r²SCAN", "starting_structure": "a calculated one from the Alexandria database", "slab": {"atoms": 40, "thickness_A": 10.7, "surface_cell": {"a": 7.36, "b": 11.66, "gamma": 90.0}}}, "values": {"surface_energy_J_per_m2": 1.16, "work_function_eV": 3.99, "tensile_surface_stress_averaged_over_directions_N_per_m": 0.6, "outer_atoms_move_out_from_slab_middle_A": {"Sr": -0.05, "Au": -0.07, "Al": 0.12}}, "ground_state": {"method": "r²SCAN", "program": "dft", "energy_above_hull_meV_per_atom": 16, "magnetic_order": "none"}, "run_times": {"this_property": ["The learned potential PET-OMat, first guess at the structure, which DFT may not use (8 atoms): 7 s on 4 vCPUs (Intel Xeon).", "The learned potential PET-OMat, screening and relaxations of candidate slabs, 3 runs (at most 112 atoms): from 32 s (1 face) to 4.2 min (14 faces) on 16 vCPUs (AMD EPYC), summing to 5.8 min.", "r²SCAN relaxation in a fixed cell, 3 runs (cell with vacuum): from 13 s (16 atoms, 81 k-points, 4 steps) to 43 s (40 atoms, 20 k-points, 6 steps) on 16 vCPUs (AMD EPYC), summing to 73 s.", "r²SCAN single point, 6 runs: from 11 s (8 atoms, 1,521 k-points) to 33 s (40 atoms, 40 k-points, cell with vacuum) on 16 vCPUs, summing to 2.4 min.", "Together these used 2.5 vCPU-hours.", "These runs were for 3 cuts of its faces together."]}}